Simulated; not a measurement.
{"material": "Hf0.5Zr0.5O2 with Bi on 18.8% of the cation sites and compensating vacancies on 4.69% of the O sites, stress-free", "series": ["Hf0.5Zr0.5O2 with 6 X on cation sites and 3 anion vacancies, in a cell of 32 formula units, stress-free: the element X changes", "Hf0.5Zr0.5O2 with 2n Bi on cation sites and n anion vacancies, in a cell of 32 formula units, stress-free: the number n changes"], "method": "Plane-wave PAW DFT in our DFT code, with static nuclei, in a neutral periodic cell of 32 formula units, Hf13Zr13Bi6O61. Structures were searched with the learned potential PET-MAD, which also proposed the steps, and relaxed on r²SCAN+rVV10's forces at the k-point (¼, ¼, ¼). Values in r²SCAN, PBEsol and LDA are each relaxed again in that functional, on its own lattice, and HSE06's are single points on the r²SCAN+rVV10 structures. Energies, gaps and charges are taken on four k-points that include Γ, after a search for lower electronic states, which also tries spin in the main method, and in the others if the gap is narrow. A gap is between the last filled and the first empty level there, a defect's included. The smooth cutoff is centred at 570 eV, or 510 eV in HSE06. The cell's edges are free and its angles held, but for the monoclinic phase's own. The polar phase's long axis is a, its polar and spacer layers alternate along b, and its polar axis is c. Space groups are those of the pure oxides. Each phase was tested for a plateau by relaxing its atoms further, towards 0.001 eV/Å, and then its cell if they moved, and any fall of over 0.5 meV per formula unit was kept. The cations are in one fixed quasi-random arrangement. Coordinations are Hoppe's effective ones, with their weighted bond lengths. PET-MAD tried each compensating vacancy or guest anion on each site in turn, separately in each stress-free phase. With several such vacancies that reaches only a few of their arrangements, so a phase's lowest one may lie several to tens of meV per formula unit under the one that is given. The search for the tetragonal phase leans against forms in which Hf and Zr lose their eighth bond, and of two searches for a sevenfold phase, one that keeps it whole is preferred to one that half collapses. Two cells' levels are lined up by the mean electrostatic potential at their O atoms. There is no vibrational, surface or interface energy.", "known_errors": ["The checks against measurements give mean differences, for r²SCAN+rVV10 unless another method is named. Our marks were set beforehand. A value's is in brackets, and changes between compositions or stresses have to be within 50% of their size, with 80% going the right way.", "The polar phase's lattice constants, against measured ones of HfO2 with Ce, Y or Zr and of ZrO2: 0.6% off on 16 values (mark 1%). This met our marks.", "The HSE06 gap, against a film of Hf0.5Zr0.5O2: 6% too high on 1 value (mark 10%). This met our marks.", "The tetragonal phase's energy over the monoclinic's at 0 K, against the heats of that change in hot HfO2 and ZrO2: 28% too high on 2 values (mark 30%); the change is 98% off. This missed our marks.", "Whether the dopants with which one lab found a high remanent polarisation (Y, La, Sr, Ba, Nd, Sm and Er) favour polar over monoclinic HfO2, at 6.25%, more than those with a low one (Al, Ga, In, Mg, Co and Ni): 42 of 42 pairs go the right way. This met our marks. The order within either group wasn't tested.", "Which way HfO2's phases move with more Y, Sr, Ba, Mg or Ce, against experiment: 5 of 6 go the right way. This met our marks. The wrong one is Mg's.", "Other dopants weren't checked, nor the effects of vacancies or strain.", "VASP's r²SCAN+rVV10 differs by 6% on 23 energies (of 36 meV per formula unit on average).", "In undoped crystals, on 33 energies (of 47 meV per formula unit on average), the differences from the RPA are 6% for r²SCAN+rVV10, 33% for r²SCAN, 13% for PBEsol, 35% for LDA and 50% for HSE06.", "A doped cell's stress-free phases are searched twice, the second time harder. So a lower form may remain.", "Another quasi-random arrangement of the dopants changed 84 energies between phases by 24% on average, and 28 meV per formula unit at most."], "doubts": ["Some of these results are doubtful; see the notes after them."], "energy_over_the_polar_phase_meV_per_formula_unit": {"monoclinic (P2₁/c)": {"r²SCAN+rVV10": 23.6, "r²SCAN": 5.2, "PBEsol": 7.6, "LDA": 23.5, "HSE06": -8.6, "methods_agree_on_the_sign": "no"}, "antipolar orthorhombic (Pbca)": {"r²SCAN+rVV10": 2.1, "r²SCAN": 6.6, "PBEsol": 8.0, "LDA": 5.7, "HSE06": 13.7, "methods_agree_on_the_sign": "yes"}, "tetragonal (P4₂/nmc)": {"r²SCAN+rVV10": -23.0, "r²SCAN": -20.0, "PBEsol": -23.7, "LDA": -32.1, "HSE06": -21.1, "methods_agree_on_the_sign": "yes"}}, "lowest_of_these": {"r²SCAN+rVV10": "tetragonal", "r²SCAN": "tetragonal", "PBEsol": "tetragonal", "LDA": "tetragonal", "HSE06": "tetragonal"}, "r²SCAN+rVV10_over_the_polar_phase_in_two_other_quasi_random_arrangements_searched_once_meV_per_formula_unit": [{"monoclinic": -15.8, "antipolar": 9.4, "tetragonal": -22.0, "Pbcn": 80.8}, "no polar phase was found"], "changes": {"from": "Hf0.5Zr0.5O2, stress-free", "the monoclinic (P2₁/c) phase's energy over the polar phase's, in meV per formula unit": {"r²SCAN+rVV10": 62.5, "r²SCAN": 60.9, "PBEsol": 64.0, "LDA": 67.7, "HSE06": 57.0, "methods_agree_on_the_sign": "yes"}, "the antipolar orthorhombic (Pbca) phase's energy over the polar phase's, in meV per formula unit": {"r²SCAN+rVV10": 18.9, "r²SCAN": 19.6, "PBEsol": 22.0, "LDA": 21.6, "HSE06": 24.2, "methods_agree_on_the_sign": "yes"}, "the tetragonal (P4₂/nmc) phase's energy over the polar phase's, in meV per formula unit": {"r²SCAN+rVV10": -76.9, "r²SCAN": -76.4, "PBEsol": -74.2, "LDA": -71.3, "HSE06": -75.3, "methods_agree_on_the_sign": "yes"}, "the polar phase's gap, in eV": {"r²SCAN+rVV10": -1.43, "r²SCAN": -1.36, "PBEsol": -1.24, "LDA": -1.33, "HSE06": -1.82, "methods_agree_on_the_sign": "yes"}, "the polar phase's last filled and first empty levels, in eV": {"HSE06": [0.89, -0.92]}}, "phases": {"polar orthorhombic (Pca2₁)": {"search": "PET-MAD relaxed 331 starts, of which 185 kept this phase, and r²SCAN+rVV10 refined 11.", "r²SCAN+rVV10": {"a_b_c_A": [5.307, 5.119, 5.156], "volume_per_cation_site_A3": 35.02, "by_element": {"Bi": {"coordination": 5.8, "bond_A": 2.317, "bader_charge_e": 1.99}, "Hf": {"coordination": 6.6, "bond_A": 2.135, "bader_charge_e": 2.73}, "Zr": {"coordination": 6.3, "bond_A": 2.134, "bader_charge_e": 2.68}, "O": {"coordination": 3.3, "bond_A": 2.151, "bader_charge_e": -1.35}}, "mean_anion_shifts_from_fluorite_A": {"tetragonal_along_a": 0.303, "polar_along_c": 0.284, "antipolar_along_c": 0.29}, "rms_shift_from_the_pure_phase_A": 0.27}, "r²SCAN": {"a_b_c_A": [5.325, 5.132, 5.173]}, "PBEsol": {"a_b_c_A": [5.297, 5.121, 5.149]}, "LDA": {"a_b_c_A": [5.251, 5.08, 5.105]}, "gap_eV": {"r²SCAN+rVV10": 3.15, "r²SCAN": 3.22, "PBEsol": 2.79, "LDA": 2.72, "HSE06": 3.9}, "lowest_sites_found": [{"what": "anion vacancy", "bonded_sites": ["Bi", "Bi", "Zr"], "nearest_dopant_A": 2.1, "nearest_vacancy_A": 2.7}, {"what": "anion vacancy", "bonded_sites": ["Bi", "Bi", "Hf"], "nearest_dopant_A": 2.1, "nearest_vacancy_A": 2.7}, {"what": "anion vacancy", "bonded_sites": ["Bi", "Hf", "Zr"], "nearest_dopant_A": 2.1, "nearest_vacancy_A": 2.7}]}, "monoclinic (P2₁/c)": {"search": "PET-MAD relaxed 259 starts, of which 216 kept this phase, and r²SCAN+rVV10 refined 18.", "r²SCAN+rVV10": {"a_b_c_A": [5.408, 5.231, 5.202], "angles_deg": [90.0, 90.0, 98.0], "volume_per_cation_site_A3": 36.43, "by_element": {"Bi": {"coordination": 5.4, "bond_A": 2.277, "bader_charge_e": 1.97}, "Hf": {"coordination": 6.4, "bond_A": 2.123, "bader_charge_e": 2.72}, "Zr": {"coordination": 6.4, "bond_A": 2.135, "bader_charge_e": 2.67}, "O": {"coordination": 3.2, "bond_A": 2.145, "bader_charge_e": -1.34}}}, "r²SCAN": {"a_b_c_A": [5.424, 5.247, 5.215], "angles_deg": [90.0, 90.0, 98.1]}, "PBEsol": {"a_b_c_A": [5.397, 5.229, 5.209], "angles_deg": [90.0, 90.0, 98.4]}, "LDA": {"a_b_c_A": [5.35, 5.187, 5.168], "angles_deg": [90.0, 90.0, 98.5]}, "gap_eV": {"r²SCAN+rVV10": 2.75, "r²SCAN": 2.83, "PBEsol": 2.41, "LDA": 2.36, "HSE06": 3.48}, "last_filled_and_first_empty_levels'_shifts_from_the_polar_phase_eV": {"HSE06": [0.1, -0.33]}, "lowest_sites_found": [{"what": "anion vacancy", "bonded_sites": ["Bi", "Hf", "Zr"], "nearest_dopant_A": 2.0, "nearest_vacancy_A": 4.0}, {"what": "anion vacancy", "bonded_sites": ["Bi", "Bi", "Hf"], "nearest_dopant_A": 2.0, "nearest_vacancy_A": 3.1}, {"what": "anion vacancy", "bonded_sites": ["Bi", "Bi", "Hf", "Zr"], "nearest_dopant_A": 2.2, "nearest_vacancy_A": 3.1}]}, "antipolar orthorhombic (Pbca)": {"search": "PET-MAD relaxed 323 starts, of which 238 kept this phase, and r²SCAN+rVV10 refined 18.", "r²SCAN+rVV10": {"a_b_c_A": [5.322, 5.06, 5.158], "volume_per_cation_site_A3": 34.73, "by_element": {"Bi": {"coordination": 5.4, "bond_A": 2.282, "bader_charge_e": 1.96}, "Hf": {"coordination": 6.5, "bond_A": 2.128, "bader_charge_e": 2.72}, "Zr": {"coordination": 6.5, "bond_A": 2.145, "bader_charge_e": 2.68}, "O": {"coordination": 3.3, "bond_A": 2.148, "bader_charge_e": -1.34}}}, "r²SCAN": {"a_b_c_A": [5.335, 5.079, 5.176]}, "PBEsol": {"a_b_c_A": [5.315, 5.06, 5.153]}, "LDA": {"a_b_c_A": [5.272, 5.017, 5.106]}, "gap_eV": {"r²SCAN+rVV10": 2.6, "r²SCAN": 2.68, "PBEsol": 2.24, "LDA": 2.19, "HSE06": 3.31}, "last_filled_and_first_empty_levels'_shifts_from_the_polar_phase_eV": {"HSE06": [0.29, -0.3]}, "lowest_sites_found": [{"what": "anion vacancy", "bonded_sites": ["Bi", "Bi", "Zr"], "nearest_dopant_A": 2.0, "nearest_vacancy_A": 5.3}, {"what": "anion vacancy", "bonded_sites": ["Bi", "Hf", "Zr"], "nearest_dopant_A": 2.0, "nearest_vacancy_A": 5.3}, {"what": "anion vacancy", "bonded_sites": ["Bi", "Hf", "Hf"], "nearest_dopant_A": 2.0, "nearest_vacancy_A": 5.3}]}, "tetragonal (P4₂/nmc)": {"search": "PET-MAD relaxed 371 starts, of which 239 kept this phase, and r²SCAN+rVV10 refined 18.", "r²SCAN+rVV10": {"a_b_c_A": [5.165, 5.172, 5.201], "volume_per_cation_site_A3": 34.73, "by_element": {"Bi": {"coordination": 6.2, "bond_A": 2.344, "bader_charge_e": 2.0}, "Hf": {"coordination": 6.6, "bond_A": 2.131, "bader_charge_e": 2.73}, "Zr": {"coordination": 6.6, "bond_A": 2.152, "bader_charge_e": 2.69}, "O": {"coordination": 3.3, "bond_A": 2.16, "bader_charge_e": -1.35}}, "rms_shift_from_the_pure_phase_A": 0.39, "share_of_Hf_and_Zr_with_eight_bonds_of_those_that_vacancies_allow": 0.37}, "r²SCAN": {"a_b_c_A": [5.183, 5.187, 5.224]}, "PBEsol": {"a_b_c_A": [5.161, 5.166, 5.191]}, "LDA": {"a_b_c_A": [5.117, 5.124, 5.137]}, "gap_eV": {"r²SCAN+rVV10": 3.81, "r²SCAN": 3.89, "PBEsol": 3.37, "LDA": 3.32, "HSE06": 4.63}, "last_filled_and_first_empty_levels'_shifts_from_the_polar_phase_eV": {"HSE06": [-0.16, 0.56]}, "lowest_sites_found": [{"what": "anion vacancy", "bonded_sites": ["Hf", "Hf", "Zr", "Zr"], "nearest_dopant_A": 4.1, "nearest_vacancy_A": 4.5}, {"what": "anion vacancy", "bonded_sites": ["Bi", "Hf", "Hf", "Hf"], "nearest_dopant_A": 2.1, "nearest_vacancy_A": 4.5}, {"what": "anion vacancy", "bonded_sites": ["Bi", "Hf", "Zr", "Zr"], "nearest_dopant_A": 2.1, "nearest_vacancy_A": 5.8}]}, "non-polar orthorhombic (Pbcn)": {"search": "PET-MAD relaxed 499 starts, of which 110 kept this phase, and r²SCAN+rVV10 refined 6.", "not_found": "In r²SCAN+rVV10 it relaxed to a structure nearer to the polar phase. It ended 0.21 Å rms from the pure polar phase, with 1 atom over 0.7 Å from its sites, and 15% of the way to the monoclinic phase. That end lies at +41.2 meV per formula unit from the polar phase."}}, "r²SCAN+rVV10_structure_of_the_polar_phase": {"cell_A": [[10.615, 0.0, 0.0], [0.0, 10.237, 0.0], [0.0, 0.0, 10.312]], "fractional_positions": {"Bi": "0.0096 0.0023 0.0069; 0.2342 0.5008 0.2537; 0.4987 0.2453 0.2560; 0.5040 0.5033 0.5047; 0.4875 0.7528 0.7531; 0.7468 0.5094 0.2475", "Hf": "0.0148 0.0067 0.5003; 0.9742 0.2441 0.7457; 0.0118 0.5114 0.5014; 0.9899 0.7449 0.2503; 0.2615 0.2365 0.5034; 0.2643 0.7442 0.4999; 0.4813 0.2402 0.7598; 0.5169 0.5099 0.9804; 0.4879 0.7377 0.2457; 0.7321 0.0126 0.7467; 0.7564 0.2362 0.9946; 0.7628 0.2377 0.4958; 0.7671 0.7444 0.9963", "Zr": "0.9995 0.2487 0.2692; 0.0115 0.5132 0.9930; 0.9852 0.7466 0.7460; 0.2420 0.0063 0.2526; 0.2288 0.0122 0.7450; 0.2563 0.2316 0.9866; 0.2286 0.5134 0.7466; 0.2666 0.7397 0.0012; 0.5174 0.0060 0.0078; 0.5081 0.0052 0.5010; 0.7366 0.0013 0.2583; 0.7504 0.5129 0.7493; 0.7673 0.7426 0.5011", "O": "0.1534 0.1714 0.1459; 0.1192 0.1363 0.3836; 0.1250 0.1493 0.6260; 0.1144 0.1566 0.8674; 0.0230 0.4149 0.1706; 0.1512 0.3896 0.4307; 0.0630 0.4115 0.6805; 0.1716 0.4072 0.9364; 0.1328 0.6506 0.1221; 0.1181 0.6396 0.3737; 0.1268 0.6479 0.6191; 0.1167 0.6458 0.8700; 0.0767 0.9125 0.1966; 0.1836 0.9106 0.4354; 0.0622 0.9152 0.6770; 0.1856 0.9089 0.9255; 0.3792 0.1022 0.1190; 0.3673 0.1067 0.3762; 0.3769 0.1121 0.6214; 0.3653 0.1058 0.8672; 0.3875 0.3512 0.4018; 0.3264 0.3465 0.6779; 0.4182 0.3369 0.9551; 0.4018 0.5995 0.1188; 0.3641 0.6186 0.3701; 0.3583 0.6070 0.6228; 0.3598 0.6005 0.8773; 0.3200 0.8354 0.1822; 0.4348 0.8394 0.4310; 0.3108 0.8517 0.6713; 0.4318 0.8409 0.9445; 0.6481 0.1232 0.1223; 0.6147 0.1276 0.3782; 0.6267 0.1682 0.6289; 0.6106 0.1449 0.8813; 0.6544 0.3695 0.3957; 0.5820 0.4101 0.7815; 0.6569 0.3928 0.0541; 0.6337 0.6523 0.1247; 0.6208 0.6437 0.3724; 0.6542 0.6280 0.6226; 0.6380 0.6318 0.8836; 0.5695 0.9060 0.1834; 0.6828 0.9059 0.4309; 0.5668 0.9368 0.6769; 0.6814 0.9073 0.9186; 0.8756 0.1794 0.1366; 0.8703 0.1067 0.3763; 0.8789 0.1083 0.6213; 0.8551 0.1196 0.8638; 0.9093 0.3547 0.4181; 0.8158 0.3485 0.6569; 0.8959 0.3626 0.9085; 0.8924 0.6304 0.1153; 0.8756 0.6173 0.3776; 0.8900 0.6123 0.6249; 0.8706 0.6123 0.8717; 0.8310 0.8603 0.1652; 0.9332 0.8459 0.4241; 0.8135 0.8470 0.6743; 0.9277 0.8369 0.9165"}}, "notes_on_the_results": {"doubts": ["The cell that is listed as tetragonal is so only on average. It has distorted with the cell's own period, and only 37% of the Hf and Zr that could have eight bonds keep them. An undistorted tetragonal phase would lie higher."]}, "run_times": ["one phase's search with PET-MAD, and its r²SCAN+rVV10 relaxations in our DFT code, 20 runs (93 atoms): 945 to 7,606 s each on 8 vCPUs (AMD EPYC).", "tighter r²SCAN+rVV10 relaxations of the phases in our DFT code, 12 runs (93 atoms): 70 to 657 s each on 8 vCPUs (AMD EPYC, Intel Xeon).", "r²SCAN+rVV10 single points in our DFT code, with a search for lower electronic states and Bader charges (93 atoms): 1,030 s on 16 vCPUs (AMD EPYC).", "the phases, bands and saddle relaxed again in r²SCAN, in our DFT code, with steps from PET-MAD (93 atoms): 6,250 s on 8 vCPUs (AMD EPYC).", "tighter r²SCAN relaxations of the phases in our DFT code (93 atoms): 921 s on 8 vCPUs (Intel Xeon).", "r²SCAN single points in our DFT code, with a search for lower electronic states (93 atoms): 347 s on 16 vCPUs (AMD EPYC).", "the phases, bands and saddle relaxed again in PBEsol, in our DFT code, with steps from PET-MAD (93 atoms): 1,444 s on 8 vCPUs (AMD EPYC).", "tighter PBEsol relaxations of the phases in our DFT code (93 atoms): 138 s on 8 vCPUs (AMD EPYC).", "PBEsol single points in our DFT code, with a search for lower electronic states (93 atoms): 101 s on 16 vCPUs (AMD EPYC).", "the phases, bands and saddle relaxed again in LDA, in our DFT code, with steps from PET-MAD (93 atoms): 969 s on 8 vCPUs (AMD EPYC).", "tighter LDA relaxations of the phases in our DFT code (93 atoms): 471 s on 8 vCPUs (Intel Xeon).", "LDA single points in our DFT code, with a search for lower electronic states (93 atoms): 118 s on 16 vCPUs (AMD EPYC).", "HSE06 single points in our DFT code, with a search for lower electronic states (93 atoms): 60 s on one H200.", "r²SCAN+rVV10 single points in our DFT code, with a search for lower electronic states (93 atoms): 122 s on 16 vCPUs (AMD EPYC).", "HSE06 single points in our DFT code, with a search for lower electronic states (93 atoms): 14 s on one H100."]}